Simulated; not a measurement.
{"subject": "β-Ga₂O₃ with Lu on 8.33% of the Ga sites (3.2×10²¹ cm⁻³)", "series": ["Dopants on 8.33% of the Ga sites of β-Ga₂O₃ (3.2×10²¹ cm⁻³)", "Lu on Ga in β-Ga₂O₃"], "host": {"name": "β-Ga₂O₃", "space_group": "C2/m", "conventional_vectors_ang": {"a": [12.256, 0.0, 0.005], "b": [0.0, 3.04, 0.0], "c": [-1.389, 0.0, 5.641]}, "about": "Its lattice was relaxed beforehand in our DFT code, with r²SCAN.", "conduction_edge_at": "Γ", "valence_edge_at": "a point 0.70 Å⁻¹ from Γ"}, "cell": {"about": "One neutral dopant in a periodic cell with the undoped lattice, so the dopants form an ordered array, all of them substitutional, with no pairs, clusters or compensating defects. It doesn't show whether so much can be dissolved, or how much of it would be active in a real sample. In particular, one neutral dopant can't form a negative DX centre by taking another's electron.", "formula": "Ga11O18Lu", "nearest_dopants_apart_ang": 5.8, "vectors_ang": [[-1.389, 0.0, 5.641], [6.128, 4.56, 0.002], [-6.128, 4.56, -0.002]]}, "structure": {"method": "r²SCAN in VASP 6.6.1 (our patched build), on a k-mesh of 4×4×4, shifted off Γ, with our own optimiser. PBEsol first relaxed 7 starts with no symmetry in a cell of 60 atoms: the dopant on each of the 2 distinct sites, and on the best one or two, with its neighbours moved out or in, with a bond broken in either of two ways, and shaken. r²SCAN then relaxed the lowest few there, each with the symmetry that it nearly had, and the best once more with no symmetry and a bond stretched. The lowest, and up to three others that might be lower at this concentration, were then relaxed in this cell. A form with less symmetry is taken only if it's lower by about 0.03 eV. In r²SCAN, a dopant whose valence differs from the replaced atom's began with a moment, and unless one is given lost it, or was lower without it. A hybrid's own relaxation, which wasn't run, might trap a carrier that this leaves free.", "site": "Ga 4i, beside 6 O", "point_group": "m", "keeps_the_site's_symmetry": true, "dopant's_move_ang": 0.14, "bonds_ang": ["O 2.079", "O 2.095", "O 2.095", "O 2.187", "O 2.223", "O 2.223"], "the_replaced_atom's_bonds_ang": ["O 1.938", "O 1.945", "O 1.945", "O 2.012", "O 2.073", "O 2.073"], "atoms_near_the_dopant_ang": ["Lu 0.000 0.000 0.000", "O 2.071 0.000 0.182", "O -0.495 1.708 1.108", "O -0.495 -1.708 1.108", "O -1.999 0.000 -0.887", "O 0.143 1.594 -1.544", "O 0.143 -1.593 -1.544"]}, "lattice_strain": {"method": "r²SCAN in VASP 6.6.1 (our patched build): the doped cell's stress, less the undoped cell's and corrected for the plane waves' cutoff and the forces left on its atoms, over the host's stiffness. This is the strain that would free the cell, to first order, averaged over the dopant's orientations. It includes the free carriers' own effect. The bands below are at the undoped lattice, and the gap's further change is the undoped host's under this strain, in r²SCAN.", "known_error": "Against measured lattices, for 17 dopants in Si, Ge, diamond, GaAs, GaSb and two oxides, the median error in the strain over the dopants' density was 0.25 Å³, or 9%, with every sign right, which passed our check. In those oxides, Nb's in SrTiO₃ was 1% too large, and Sn's in In₂O₃ 37% too small. It has no layered host.", "mean_linear_strain_percent": 1.03, "by_axis_percent": {"along a": 1.063, "along b": 1.376, "normal to a and b": 0.651}, "linear_strain_over_the_dopants'_density_ang3": 3.25, "gap's_further_change_eV": -0.245}, "bands": {"method": "Each method is a self-consistent run in VASP 6.6.1 (our patched build) on the structure above, with a Gaussian smearing of 0.08 eV and no spin–orbit coupling. Our own script unfolds its orbitals by projecting them on the host's Bloch states. A doped cell's band edge is where most of the weight of the host's edge state has gone, so the dopant's own states may lie in the gap beyond it. Where the dopant splits degenerate states, an edge or valley is the mean of those that fold onto one k-point of the cell. Changes are from the same cell with no dopant, and an edge's own shift is against the mean potential at the cores of the host's atoms beyond the dopant's neighbours. A share on an atom is that of the weight within all the atoms' spheres. Carriers count as free where over half of their orbital (or 35%, if that gives a whole number of them) lies on the host's few states nearest the edge, or nearly all on its nearest dozen, and the edge itself holds some. Two filled orbitals that share one such state evenly count as one. The plane waves reach 430 eV, with the PAW files Ga_d_GW, Lu_3 and O_GW. The array folds host states near the conduction edge onto each other, and the dopant's self-consistent potential mixes them. The scattering potential is the root-mean-square matrix element between those that first become nearly level, about 1.74 eV from the edge and 0.87 Å⁻¹ apart, times the cell's volume. Where a second band is nearly level at the same wavevector, the mean includes the element with it too, which may be zero by symmetry. In the Born approximation the rate of scattering between them goes as its square. It isn't a mobility, and says nothing of scattering between other states. It's left out where the dopant mixes them strongly with further levels.", "known_error": "For 11 isovalent dopants in tetrahedral hosts and In₂O₃, HSE06's change of gap, with the lattice free, always had the measured sign, and a median error of 0.02 eV, or 18% (15 to 34% in the meta-GGAs). It missed our check on the differences between one host's dopants. In our tests on F in ZnO and Al in Si, a cutoff of 620 eV with finer grids moved the meta-GGAs' change of gap, Fermi level and mass by at most 1%. For Al in 54 atoms of Si, a finer k-mesh moved HSE06's by 3%, 1% and under 1%. The array's shape matters. For 147 dopants in two shapes of cell, scaled to one concentration, r²SCAN's change of gap differed by a median of 0.012 eV (28% of it), and for one in ten by over 0.04 eV, or more than its own size. ", "HSE06, a screened hybrid": {"k_mesh": "3×3×3, through Γ", "spin": "It was run without spin.", "outcome": "It gives no free carriers.", "undoped_gap_eV": 4.151, "gap_change_eV": 0.294, "conduction_edge": {"shift_eV": 0.244, "weight_kept_percent": 93, "on_the_dopant_percent": 2.4}, "valence_edge": {"shift_eV": -0.05, "weight_kept_percent": 94, "on_the_dopant_percent": 0.3}, "gap_between_the_cell's_filled_and_empty_bands_at_the_k_points_run_eV": 4.445, "conduction_band_at_the_level_that_one_electron_for_each_dopant_would_reach": {"slope_over_the_undoped_band's": 0.99, "with_only_the_seven_nearest_put_down_to_the_array": 0.98, "with_the_array's_own_slowing": 0.95, "weight_kept_percent": 92, "on_the_dopant_percent": 2.1, "mostly_in_its_shell": "s", "on_the_replaced_atom_when_undoped_percent": 4.1}, "scattering_potential_for_electrons_eV_ang3": 24.0}, "r²SCAN, a meta-GGA": {"k_mesh": "6×6×6, shifted off Γ", "spin": "It was run without spin.", "outcome": "It gives no free carriers.", "undoped_gap_eV": 2.965, "gap_change_eV": 0.304, "conduction_edge": {"shift_eV": 0.25, "weight_kept_percent": 93, "on_the_dopant_percent": 2.4}, "valence_edge": {"shift_eV": -0.054, "weight_kept_percent": 94, "on_the_dopant_percent": 0.4}, "gap_between_the_cell's_filled_and_empty_bands_at_the_k_points_run_eV": 3.268, "conduction_band_at_the_level_that_one_electron_for_each_dopant_would_reach": {"slope_over_the_undoped_band's": 0.99, "with_only_the_seven_nearest_put_down_to_the_array": 0.98, "with_the_array's_own_slowing": 0.95, "weight_kept_percent": 92, "on_the_dopant_percent": 1.9, "mostly_in_its_shell": "s", "on_the_replaced_atom_when_undoped_percent": 4.0}, "scattering_potential_for_electrons_eV_ang3": 25.0}, "TASK, a meta-GGA made for band gaps": {"k_mesh": "6×6×6, shifted off Γ", "spin": "It was run without spin.", "outcome": "It gives no free carriers.", "undoped_gap_eV": 4.06, "gap_change_eV": 0.304, "conduction_edge": {"shift_eV": 0.245, "weight_kept_percent": 93, "on_the_dopant_percent": 1.9}, "valence_edge": {"shift_eV": -0.059, "weight_kept_percent": 93, "on_the_dopant_percent": 0.4}, "gap_between_the_cell's_filled_and_empty_bands_at_the_k_points_run_eV": 4.364, "conduction_band_at_the_level_that_one_electron_for_each_dopant_would_reach": {"slope_over_the_undoped_band's": 0.99, "with_only_the_seven_nearest_put_down_to_the_array": 0.98, "with_the_array's_own_slowing": 0.95, "weight_kept_percent": 92, "on_the_dopant_percent": 1.6, "mostly_in_its_shell": "s", "on_the_replaced_atom_when_undoped_percent": 4.1}, "scattering_potential_for_electrons_eV_ang3": 31.0}, "LAK, a meta-GGA made for gaps and bonding": {"k_mesh": "6×6×6, shifted off Γ", "spin": "It was run without spin.", "outcome": "It gives no free carriers.", "undoped_gap_eV": 3.246, "gap_change_eV": 0.305, "conduction_edge": {"shift_eV": 0.249, "weight_kept_percent": 93, "on_the_dopant_percent": 2.4}, "valence_edge": {"shift_eV": -0.056, "weight_kept_percent": 94, "on_the_dopant_percent": 0.4}, "gap_between_the_cell's_filled_and_empty_bands_at_the_k_points_run_eV": 3.551, "conduction_band_at_the_level_that_one_electron_for_each_dopant_would_reach": {"slope_over_the_undoped_band's": 0.99, "with_only_the_seven_nearest_put_down_to_the_array": 0.98, "with_the_array's_own_slowing": 0.95, "weight_kept_percent": 92, "on_the_dopant_percent": 2.1, "mostly_in_its_shell": "s", "on_the_replaced_atom_when_undoped_percent": 4.0}, "scattering_potential_for_electrons_eV_ang3": 24.0}, "agreement": "The methods agree on the number of free carriers. At the undoped lattice the gap widens in HSE06, r²SCAN, TASK and LAK."}, "run_times": ["PBEsol relaxation of a doped cell in VASP, 7 runs (60 atoms): 299 to 629 s each on 8 vCPUs (AMD EPYC, Intel Xeon).", "r²SCAN relaxation of a doped cell in VASP, 3 runs (60 atoms): 1,915 to 2,170 s each on 32 vCPUs (AMD EPYC).", "r²SCAN relaxation of a doped cell in VASP (30 atoms): 1,153 s on 16 vCPUs (Intel Xeon).", "r²SCAN stress of the doped cell in VASP (30 atoms): 1,094 s on 16 vCPUs (Intel Xeon).", "r²SCAN stress of the undoped cell in VASP (30 atoms): 1,010 s on 16 vCPUs (AMD EPYC).", "r²SCAN bands of the doped cell in VASP (30 atoms): 422 s on 16 vCPUs (AMD EPYC).", "r²SCAN bands of the undoped cell in VASP (30 atoms): 907 s on 16 vCPUs (AMD EPYC).", "TASK bands of the doped cell in VASP (30 atoms): 1,389 s on 16 vCPUs (Intel Xeon).", "TASK bands of the undoped cell in VASP (30 atoms): 1,101 s on 16 vCPUs (AMD EPYC).", "LAK bands of the doped cell in VASP (30 atoms): 476 s on 16 vCPUs (AMD EPYC).", "LAK bands of the undoped cell in VASP (30 atoms): 1,104 s on 16 vCPUs (AMD EPYC).", "HSE06 bands of the doped cell in VASP (30 atoms): 2,610 s on 32 vCPUs (AMD EPYC).", "HSE06 bands of the undoped cell in VASP (30 atoms): 2,550 s on 32 vCPUs (AMD EPYC)."]}